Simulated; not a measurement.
{"formula": "Ge", "space_group": "Fd-3m", "property": "point defect", "of": {"defect": "P on Ge's site", "site": ["Ge", "8a", 0.125, 0.125, 0.125]}, "method": {"name": "r²SCAN supercell at one k-point, searched from several starting structures in PBEsol, corrected for its size, and set against HSE06's band edges", "program": "VASP 6.6.1, with our DFT code for the band edges and the permittivity, and pydefect 0.10.1 for the correction", "known_error": "Twenty donors' levels were 0.15 eV from measured ones on average, but the seven deeper than 0.1 eV were 0.4 off and the worst 1.4; formation energies were 0.5 eV off for Schottky and Frenkel pairs, nearly all in halides, and a like calculation of neutral oxygen vacancies was 0.8 eV off."}, "caution": "Some of these results are doubtful; see the notes after them.", "structure": {"origin_choice": 2, "cell": {"a": 15.249}, "sites": [["Ge", "8a", 0.125, 0.125, 0.125], ["Ge", "32e", 0.2169, 0.2169, 0.2169], ["Ge", "96g", 0.0674, 0.0674, 0.3704]], "relaxed_in": "r²SCAN", "starting_structure": "a calculated one from the Materials Project"}, "values": {"host_band_gap_eV": 1.42, "stable_charges": [1, 0], "further_charges_may_be_stable": true, "transition_levels": [{"charges": "+1/0", "above_valence_band_eV": 1.4, "below_conduction_band_eV": 0.02, "kind": "shallow donor"}], "formation_energy_with_fermi_level_at_valence_band_top_eV": {"+1": -1.04, "0": 0.35}, "formation_energy_with_fermi_level_in_mid_gap_eV": -0.33, "growth_for_these_energies": {"favours_the_defect": "most", "chemical_potentials_from_elements_at_0_K_eV": {"P": -0.09, "Ge": 0.04}, "in_equilibrium_with": ["solid GeP from the Materials Project"]}}, "measured": ["Measured on Ge (phase not stated): defect level below the conduction band 0.012 eV (for P, 50 to 200 K, donor, electrical measurement).", "Measured on Ge (diamond, Fd-3m): defect level below the conduction band 0.012 eV (for P, donor)."], "ground_state": {"method": "r²SCAN", "program": "our DFT code", "energy_above_hull_meV_per_atom": 45, "magnetic_order": "none"}, "notes_on_the_results": {"notes": ["Charges from +1 to −1 were calculated, in a supercell of 68 atoms whose images lie 10.8 Å apart. There, at one mean-value k-point, away from Γ, VASP relaxed ten defect structures with PBEsol, and then, with r²SCAN, the best at each charge that the defect held. A relaxation stops, often at its first step in the second functional, once it is predicted to gain under 4 meV more in the first or 8 meV in the second, and that gain is counted. One that runs out of steps may have up to 50 meV left. The size correction (after Kumagai and Oba) uses a static permittivity of 11.6. Of three sites it is on the one that is lowest at a charge of +1, by 0.11 and 0.29 eV in PBEsol. Its other charges were started only there, and on another site its levels may differ.", "Aligned by the mean electrostatic potential, HSE06's valence-band top lies 0.13 eV below r²SCAN's, and its conduction-band bottom 0.21 eV above r²SCAN's, whose gap is 1.07 eV with the supercell's settings. Unless it is said below, a deep level stays put while those edges move, so its depth changes by that edge's shift.", "The level (+1/0) is shallow: no deeper state of its electron was found by a search that began in PBEsol, and a hydrogen-like model with a calculated band mass of 0.2 free-electron masses binds it by roughly 0.02 eV.", "At a charge of +1, it has 4 Ge at 2.39 Å, where Ge had 4 Ge at 2.43 Å.", "This form of Ge lies 0.05 eV per atom above the element's lowest. Its atoms come from and go to the crystal itself, so that is their chemical potential, in any competing compound too.", "At a charge of −1 each of the search's usual starting structures that settled in PBEsol left the extra electrons in its conduction band, which lies too low, or just below it, in an orbital that reaches far from the defect. In the perfect supercell, the best of nine other k-points puts the lowest empty level 0.46 eV higher than the usual one does. So three distorted starting structures were relaxed again at that k-point, whose total energies can't be set against the usual one's. The lowest structure that kept those electrons localised was relaxed in r²SCAN at the usual k-point, and kept them there too. Their orbital's largest share, 31%, is on one Ge.", "With the Fermi level at the valence-band top, the formation energy is 3.12 eV at a charge of −1. By these runs that charge is never stable, and in a larger cell the defect may not keep it.", "With the Fermi level less than 1.04 eV above the valence-band top its energy is below zero, so it would form until it had pushed the Fermi level back.", "A DX centre isn't ruled out, since the search tried only a few distorted starting structures at a charge of −1. Only the nearest neighbours are listed, so longer bonds may be left out.", "The remaining notes are on the crystal's structure and ground state.", "Another structure of this formula, a measured one (COD 9011999) in space group Fd-3m too but with its atoms arranged differently, lies 44 meV per atom below the crystal.", "At its size, the gap in r²SCAN is typically 20 to 40% too narrow, by our tests, and can be under half the real one."]}, "run_times": {"this_property": ["Our DFT code, r²SCAN single point (34 atoms, 16 k-points): 17 s on 4 vCPUs (AMD EPYC).", "Our DFT code, HSE06 single point with band energies (34 atoms, 16 k-points, bands at 1 k-point): 1.9 min on 32 vCPUs (AMD EPYC).", "Our DFT code, r²SCAN single point with band energies (34 atoms, 3×3×3 k-mesh, bands at 4 k-points): 10 s on 16 vCPUs (AMD EPYC).", "Our DFT code, r²SCAN DFPT Γ-point phonons, permittivity and Born charges with their ground state (34 atoms, 3×3×3 k-mesh, 4×4×4 k-mesh for the density and further k-points of its own for the field's response): 4.8 min on 16 vCPUs (AMD EPYC).", "pydefect, finite-size charge corrections, 10 runs: 3 to 4 s each on 4 vCPUs, summing to 31 s.", "Its runs, timed or not, include those on the perfect crystal, and any on an element, but not those behind its hull of competing phases."]}}